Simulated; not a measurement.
{"material": "amorphous Si₇₁B₂₁Y₈ oxynitride with 64% N", "family": "silicate glasses and oxynitrides", "design": {"base": "Si", "second": "B", "second_percent": 21, "third": "Y", "third_percent": 8, "fourth": null, "fourth_percent": 0, "nitrogen": 64}, "nominal_atomic_percent": {"B": 8.73, "N": 37.39, "O": 21.03, "Si": 29.52, "Y": 3.33}, "method": "One cell of this glass, which learned potentials quenched from the melt and DFT then relaxed. One cell's values scatter about the glass's. Springs kept the hot anions from pairing. So fast a quench leaves more disorder than a real glass has, and the composition may really crystallise or unmix. VASP then calculated the cells in r²SCAN+rVV10 at one k-point, without spin. A cell counts as relaxed if no force is over 0.15 eV/Å. A learned potential proposes how the ions follow a strain or a field, and directions in which it slides are pinned. That can leave one cell's modulus a fifth too high. The moduli are Voigt's averages, an upper bound. Neighbours are counted within 1.32 times the cation's usual distance to its three nearest anions, and their means are over the cations. The mean bond length averages each kind of bond's median. The formation energy is from the elements' crystals and molecules, whose runs had their own cutoff and k-meshes, with no correction. The electrons' responses are plain r²SCAN's. The spectrum is of independent electrons on a finer mesh, with the empty bands raised by HSE06's shift. Tauc's line is fitted where α is 30,000 to 200,000 per cm, and no gap is given where it ends well below the cells' lowest transitions. The index is at 633 nm, from ε∞ in a finite field, with that spectrum's dispersion.", "check_against_measurements": {"summary": "Against measurements on dense films and bulk glasses of oxides and oxynitrides, this method's mean error, and its root-mean-square error in a change, were: density 1% low and 5% (45 cases); Young's modulus 18% low and 21% (29 cases); index 1% high and 3% (34 cases); dielectric constant κ 3% low and 37% (76 cases); Tauc gap 13% low and 23% (31 cases, and 1 with no value). Over amorphous materials of all sorts, they were 1% high and 2% for 50 bond lengths, and 1% high and 13% for 53 coordination numbers. No formation energy or thermal conductivity was compared.", "properties": {"density": {"bar": "met", "least_change_taken_as_resolved": "12%"}, "Young's modulus": {"bar": "missed, with an error in a change of 21% (23% among films), against a bar of 11% and 64% for predicting no change", "least_change_taken_as_resolved": "26%"}, "refractive index": {"bar": "missed, with an error in a change of 4.1% among films, against a bar of 3.5% and 19% for predicting no change", "least_change_taken_as_resolved": "7%"}, "dielectric constant κ": {"bar": "missed, with an error in a change of 37% (45% among films), against a bar of 15% and 90% for predicting no change", "least_change_taken_as_resolved": "57%"}, "Tauc gap": {"bar": "missed, with an error in a change of 23%, against a bar of 9% and 39% for predicting no change", "least_change_taken_as_resolved": "26%"}, "mean bond length": {"bar": "missed, with an error in a change of 2.7% among films, against a bar of 2% and 22% for predicting no change", "least_change_taken_as_resolved": "4%"}, "mean coordination number": {"bar": "missed, with an error in a change of 13% (15% among films), against a bar of 10% and 69% for predicting no change", "least_change_taken_as_resolved": "17%"}}}, "caution": "Some of these results are doubtful; see the notes after them.", "atoms_in_the_cell": {"B": 9, "N": 38, "O": 21, "Si": 30, "Y": 3}, "density_g_per_cm3": 2.9, "youngs_modulus_gpa": 146.398, "mean_coordination": 3.952, "mean_bond_length_angstrom": 1.753, "formation_energy_ev_per_atom": -1.669, "bulk_modulus_gpa": 96.969, "shear_modulus_gpa": 58.635, "failures": [], "structure_from_the_learned_potential": {"cubic_cell_side_angstrom": 10.597, "positions_angstrom": {"B": [[7.628, 6.376, 3.545], [1.492, 5.079, 5.703], [0.648, 5.13, 0.72], [9.935, 8.21, 7.87], [1.345, 8.74, 2.211], [3.481, 6.452, 6.017], [8.916, 9.155, 9.973], [9.698, 4.778, 5.696], [2.883, 1.904, 3.529]], "N": [[6.924, 6.049, 4.625], [8.319, 1.234, 2.193], [1.889, 1.209, 4.336], [3.913, 2.885, 4.137], [6.024, 10.248, 0.737], [0.075, 5.317, 2.047], [6.666, 10.324, 3.404], [8.193, 6.024, 8.948], [7.86, 2.061, 4.567], [4.19, 4.494, 2.224], [0.488, 6.245, 10.295], [4.972, 9.361, 8.656], [7.509, 8.699, 9.721], [2.412, 9.626, 2.687], [2.923, 0.185, 10.274], [1.293, 8.874, 0.821], [0.653, 1.462, 9.275], [2.239, 5.98, 6.507], [1.863, 4.761, 4.297], [5.117, 8.094, 3.41], [0.581, 0.833, 1.7], [4.305, 5.823, 4.994], [10.042, 8.529, 9.269], [7.868, 10.491, 5.773], [8.05, 6.738, 2.33], [4.086, 10.353, 4.93], [3.122, 1.66, 2.149], [9.901, 0.06, 4.0], [6.136, 2.067, 6.809], [8.776, 4.829, 0.304], [2.257, 8.176, 8.964], [7.369, 3.544, 8.711], [8.578, 8.167, 7.317], [8.554, 4.468, 6.417], [6.13, 8.482, 5.743], [10.332, 2.838, 3.44], [10.121, 4.026, 8.754], [3.671, 7.742, 6.691]], "O": [[8.855, 1.939, 7.243], [0.372, 8.179, 3.022], [0.994, 3.871, 0.297], [5.088, 2.486, 9.441], [9.393, 2.279, 0.166], [3.618, 4.588, 10.132], [8.099, 4.133, 2.677], [9.091, 10.128, 0.294], [6.959, 0.706, 8.997], [0.368, 4.545, 6.233], [4.557, 6.881, 0.762], [9.097, 8.339, 4.822], [4.578, 4.372, 7.599], [2.809, 0.137, 7.829], [9.783, 5.266, 4.401], [5.857, 2.141, 2.012], [1.333, 9.273, 5.118], [6.078, 4.915, 0.19], [0.415, 7.771, 7.132], [2.896, 2.59, 8.311], [6.106, 7.072, 7.886]], "Si": [[9.711, 5.474, 9.589], [5.164, 8.291, 7.285], [4.035, 3.633, 8.895], [0.085, 2.858, 9.9], [4.423, 2.75, 2.377], [9.612, 0.906, 0.987], [6.304, 9.994, 9.7], [5.423, 9.509, 4.319], [7.671, 1.519, 6.185], [2.512, 10.127, 4.305], [4.547, 5.304, 0.691], [7.583, 7.48, 8.495], [8.168, 0.388, 4.074], [7.97, 8.844, 5.922], [5.546, 7.008, 4.575], [7.406, 4.76, 9.917], [2.133, 0.072, 1.266], [2.208, 1.213, 9.018], [8.866, 3.495, 7.755], [3.537, 4.62, 3.873], [0.343, 4.475, 3.495], [6.394, 2.156, 8.535], [3.269, 9.609, 9.053], [0.908, 7.957, 10.11], [0.409, 1.258, 3.388], [8.919, 5.328, 1.867], [2.032, 7.479, 7.403], [6.616, 0.675, 1.924], [8.605, 2.714, 3.202], [10.477, 9.07, 4.294]], "Y": [[6.197, 8.06, 1.466], [3.914, 1.6, 6.246], [6.363, 4.576, 6.388]]}}, "structure_relaxed_by_dft": {"cubic_cell_side_angstrom": 10.591, "positions_angstrom": {"B": [[7.662, 6.373, 3.567], [1.484, 5.069, 5.708], [0.668, 5.116, 0.723], [9.921, 8.195, 7.862], [1.359, 8.714, 2.216], [3.474, 6.452, 6.016], [8.911, 9.146, 9.966], [9.685, 4.787, 5.691], [2.88, 1.896, 3.517]], "N": [[6.926, 6.057, 4.634], [8.326, 1.238, 2.19], [1.898, 1.203, 4.337], [3.926, 2.888, 4.124], [6.016, 10.253, 0.732], [0.099, 5.304, 2.048], [6.677, 10.306, 3.388], [8.18, 6.024, 8.97], [7.85, 2.05, 4.559], [4.191, 4.504, 2.223], [0.493, 6.24, 10.293], [4.971, 9.357, 8.647], [7.497, 8.7, 9.704], [2.414, 9.617, 2.694], [2.915, 0.186, 10.261], [1.314, 8.871, 0.823], [0.643, 1.455, 9.24], [2.231, 5.978, 6.505], [1.867, 4.746, 4.303], [5.107, 8.09, 3.403], [0.581, 0.839, 1.701], [4.309, 5.824, 5.0], [10.028, 8.511, 9.264], [7.861, 10.485, 5.771], [8.059, 6.742, 2.342], [4.097, 10.355, 4.934], [3.127, 1.652, 2.139], [9.906, 0.047, 4.004], [6.12, 2.072, 6.811], [8.781, 4.818, 0.317], [2.245, 8.175, 8.955], [7.359, 3.548, 8.716], [8.565, 8.146, 7.31], [8.538, 4.478, 6.412], [6.13, 8.486, 5.735], [10.324, 2.834, 3.463], [10.111, 4.025, 8.745], [3.662, 7.749, 6.685]], "O": [[8.84, 1.954, 7.229], [0.373, 8.161, 3.021], [0.989, 3.851, 0.289], [5.075, 2.5, 9.443], [9.377, 2.268, 0.136], [3.606, 4.6, 10.139], [8.107, 4.139, 2.687], [9.09, 10.117, 0.298], [6.95, 0.715, 8.992], [0.357, 4.52, 6.224], [4.583, 6.895, 0.743], [9.088, 8.333, 4.816], [4.553, 4.388, 7.603], [2.804, 0.13, 7.814], [9.785, 5.288, 4.398], [5.862, 2.147, 2.015], [1.344, 9.251, 5.119], [6.072, 4.888, 0.21], [0.412, 7.766, 7.12], [2.889, 2.587, 8.306], [6.095, 7.052, 7.855]], "Si": [[9.71, 5.468, 9.591], [5.157, 8.293, 7.266], [4.011, 3.641, 8.9], [0.084, 2.849, 9.876], [4.421, 2.752, 2.376], [9.614, 0.908, 0.975], [6.293, 9.994, 9.691], [5.425, 9.504, 4.31], [7.652, 1.521, 6.176], [2.519, 10.118, 4.313], [4.549, 5.31, 0.7], [7.567, 7.465, 8.49], [8.175, 0.38, 4.067], [7.967, 8.838, 5.919], [5.544, 7.004, 4.563], [7.406, 4.749, 9.937], [2.128, 0.059, 1.264], [2.2, 1.203, 9.003], [8.856, 3.505, 7.748], [3.545, 4.62, 3.879], [0.345, 4.467, 3.501], [6.381, 2.165, 8.533], [3.265, 9.596, 9.046], [0.9, 7.953, 10.108], [0.412, 1.254, 3.396], [8.931, 5.338, 1.872], [2.027, 7.478, 7.393], [6.621, 0.68, 1.919], [8.601, 2.712, 3.208], [10.476, 9.053, 4.295]], "Y": [[6.217, 8.067, 1.475], [3.894, 1.617, 6.232], [6.342, 4.628, 6.415]]}}, "notes_on_the_results": {"known_limit": "Over the 6 cells of amorphous Si₇₁B₂₁Y₈ oxynitride with 64% N, 6 of the 53 B atoms have only two neighbours. The learned potential's fast quench often leaves such atoms, so boron's coordination here, and the properties that depend on it, needn't be a real glass's."}, "run_times": ["melt and quench on the learned potential PET-MAD-S 1.6 (with VASP's single points, to correct its pressure), 6 runs (101 atoms): 7,053 to 9,040 s each on 4 vCPUs (AMD EPYC).", "r²SCAN+rVV10 relaxation in VASP, 6 runs (101 atoms): 235 to 444 s each on 16 vCPUs (AMD EPYC, Intel Xeon).", "r²SCAN response to a field in VASP, 4 runs (101 atoms): 1,202 to 1,887 s each on 16 vCPUs (AMD EPYC).", "r²SCAN+rVV10 force constants in VASP, 4 runs (101 atoms): 441 to 699 s each on 16 vCPUs (AMD EPYC, Intel Xeon).", "r²SCAN+rVV10 elastic constants in VASP, 6 runs (101 atoms): 547 to 1,086 s each on 16 vCPUs (AMD EPYC, Intel Xeon).", "HSE06 levels in VASP, 4 runs (101 atoms): 126 to 168 s each on 16 vCPUs (AMD EPYC).", "r²SCAN optical spectrum in VASP, 4 runs (101 atoms): 433 to 760 s each on 16 vCPUs (AMD EPYC, Intel Xeon)."]}